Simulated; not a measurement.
{"formula": "LaPt2Si2", "space_group": "P2_1/c", "property": "Bader charges", "method": {"name": "r²SCAN, with Bader's analysis of the density", "program": "our DFT code", "known_error": "In our tests on over 100 crystals, our DFT code's and VASP's mean charges of an element differed by 0.01 e in the median, and by about 0.3 e at most, in perchlorates, where our DFT code's match a calculation with all the electrons."}, "notes": ["Sites are numbered by element in the order of the structure's list, and are given only where an element's atoms differ by 0.05 e or more.", "A Bader charge is not an oxidation state: in a salt it's usually smaller, and in an alloy it also counts how the atoms share the space.", "Our own script averages the atoms' charges, and gives any maximum of the density on a bond between two like atoms of a non-metal or metalloid to those atoms.", "Electrons between the atoms, as in an electride, count as an atom's unless the density has a maximum there.", "The values leave out spin–orbit coupling."], "structure": {"cell": {"a": 9.759, "b": 4.342, "c": 8.669, "beta": 90.54}, "sites": [["La", "4e", 0.2434, 0.2436, 0.1266], ["Pt", "4e", 0.1202, 0.7414, 0.3769], ["Pt", "4e", 0.4996, 0.7002, 0.1357], ["Si", "4e", -0.0001, 0.2396, 0.3742], ["Si", "4e", 0.377, 0.7157, 0.3839]], "relaxed_in": "r²SCAN", "starting_structure": "a calculated one from the Open Quantum Materials Database"}, "values": {"mean_charges_e": {"La": 1.64, "Pt": -1.55, "Si": 0.73}, "charges_of_unlike_sites_e": {"Pt1": -1.83, "Pt2": -1.27}, "mean_basin_volumes_Å3": {"La": 20.0, "Pt": 23.2, "Si": 12.7}}, "ground_state": {"method": "r²SCAN", "program": "our DFT code", "energy_above_hull_meV_per_atom": 0, "magnetic_order": "none"}, "run_times": {"this_property": ["Our DFT code, r²SCAN single point with Bader charges (20 atoms, 252 k-points): 37 s on 16 vCPUs (Intel Xeon)."]}}